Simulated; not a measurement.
{"formula": "CeRh3", "space_group": "Pm-3m", "property": "relaxed structure and ground state", "method": {"name": "rev-vdW-DF2", "program": "VASP 6.6.1", "in_general": "The crystal is relaxed with density functional theory in VASP, a plane-wave PAW code, using rev-vdW-DF2, a nonlocal van der Waals functional, with spin. DFT starts from a learned potential's guess (PET-MAD or PET-OMat) where that lies near the starting structure, and from the starting structure too where the guess goes far. A few collinear magnetic orders are tried wherever a moment survives, and the relaxation keeps the starting symmetry unless such an order lowers it. All this is at 0 K, for perfectly ordered crystals, without zero-point energy, spin–orbit coupling or a Hubbard U. VASP gives the energies, forces and stresses, and our own optimiser moves the atoms and the cell, with the stress corrected for the finite cutoff."}, "notes": ["Ce's 4f electrons are in the valence. Functionals often place such levels poorly, and we haven't tested rev-vdW-DF2 on them."], "values": {"volume_Å3_per_atom": 16.43, "density_g_per_cm3": 11.34, "formation_energy_eV_per_atom": -0.618, "band_gap_eV": 0.0, "magnetic_order": "none"}, "structure": {"cell": {"a": 4.035}, "sites": [["Ce", "1a", 0, 0, 0], ["Rh", "3c", 0, 0.5, 0.5]], "relaxed_in": "rev-vdW-DF2", "starting_structure": "a measured one from the Crystallography Open Database", "before_relaxation": {"space_group": "Pm-3m", "cell": {"a": 4.023}, "sites": [["Ce", "1a", 0, 0, 0], ["Rh", "3c", 0, 0.5, 0.5]]}}, "measured": ["Measured at an unlisted temperature: a = 4.023 Å (Harris et al., Journal of the Less-Common Metals 29, 299, 1972; COD 1524497). The relaxed volume is 0.9% larger."], "notes_on_the_results": {"notes": ["Relaxed CeRh₃: space group Pm-3m, 4 atoms in the primitive cell, 16.43 Å³ per atom, 11.34 g/cm³", "Neighbours: Ce has 12 Rh at 2.85 Å [cuboctahedron]. Rh has 4 Ce at 2.85 Å and 8 Rh at 2.85 Å [cuboctahedron].", "Formation energy: −0.618 eV per atom, from fcc Ce (space group Fm-3m) and fcc Rh (space group Fm-3m).", "Magnetism: no moments. No lower state came from starting with parallel spins.", "Band gap (rev-vdW-DF2): none, so it is a metal. The density of states at the Fermi level, averaged over about 0.1 eV, is 0.86 per eV per atom."]}, "run_times": {"this_calculation": ["VASP, rev-vdW-DF2 single point, 3 runs (4 atoms, light settings): from 39 s (5×5×5 k-mesh, spin-polarised) to 59 s (500 k-points, spin-polarised) on 16 vCPUs, summing to 2.3 min.", "The learned potential PET-OMat, finite-difference Hessian to precondition DFT's relaxation, 2 runs (4 atoms): 9 to 10 s each on 4 vCPUs (AMD EPYC).", "VASP, rev-vdW-DF2 relaxation, 2 runs (4 atoms, 3 steps): 1.9 min (500 k-points) and 2.9 min (13×13×13 k-mesh) on 16 vCPUs.", "VASP, rev-vdW-DF2 single point with band energies (4 atoms, 686 k-points, bands at 78 k-points): 85 s on 16 vCPUs (AMD EPYC).", "Together these used 2.3 vCPU-hours."]}}